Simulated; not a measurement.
{"formula": "CsAcNb2O7", "space_group": "P4/mmm", "property": "spin–orbit splittings at the band edges", "method": {"name": "r²SCAN with spin–orbit coupling", "program": "dft", "known_error": "In our tests on 11 semiconductors with no atom heavier than tellurium, r²SCAN's split-off energies were typically 5% under the measured ones (in Carrier and Wei, arXiv:cond-mat/0403409), while its gaps are usually too narrow, and its spin splittings have had only one test against measurement (Sakano et al., arXiv:1205.3005)."}, "notes": ["The bands, and so the gap, were made self-consistent with spin–orbit coupling, with no atom moved.", "The crystal has an inversion, which with time reversal keeps every level twofold, so no band's spins are split.", "The remaining notes are on the crystal's structure and ground state.", "The gap in r²SCAN is typically 20 to 30% too narrow, by our tests."], "values": {"r²SCAN_gap_without_the_coupling_eV": 2.1, "r²SCAN_gap_with_the_coupling_eV": 2.02, "valence_top_at": "M", "conduction_bottom_at": "Γ", "valence_spin_splitting_meV": 0, "valence_spin_splitting_coefficient_α_eV_Å": 0, "conduction_spin_splitting_meV": 0, "conduction_spin_splitting_coefficient_α_eV_Å": 0}, "structure": {"cell": {"a": 3.925, "c": 11.438}, "sites": [["Cs", "1a", 0, 0, 0], ["Ac", "1b", 0, 0, 0.5], ["Nb", "2h", 0.5, 0.5, 0.2959], ["O", "1d", 0.5, 0.5, 0.5], ["O", "2h", 0.5, 0.5, 0.1414], ["O", "4i", 0, 0.5, 0.3312]], "relaxed_in": "r²SCAN", "starting_structure": "a calculated one, made by putting other elements into a structure from the Materials Project or the Crystallography Open Database and relaxing it with the learned potential PET-OMat"}, "ground_state": {"method": "r²SCAN", "program": "dft", "energy_above_hull_meV_per_atom": 0, "magnetic_order": "none"}, "notes_on_the_results": {"notes": ["Without the coupling, neither edge is a threefold level that lies clear of the other bands, so no split-off energy is given."]}, "run_times": {"this_property": ["r²SCAN+SOC single point with band energies (11 atoms, 50 k-points, with a search for the band edges over many further k-points): 82 s on 16 vCPUs (Intel Xeon)."]}}